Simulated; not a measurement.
{"formula": "Sr5CaO6", "space_group": "C2/m", "property": "large polarons", "method": {"name": "r²SCAN, by Fröhlich's model and Feynman's solution of it, from the band masses, the Born charges and the vibrations at Γ", "program": "dft", "known_error": "In our tests on six simple semiconductors and halides, the electrons' coupling lay within 20% of the value that follows from measurements in five (listed by Devreese, arXiv:cond-mat/0004497) and was half of it in CuCl (whose measured phonon we took from memory), and holes, edges of d or f bands and compounds of Pb, Bi or Po weren't tested."}, "notes": ["Masses are in electron masses, at the polar phonons' energy from each band edge, and α is the Fröhlich coupling. The model leaves out short-range forces, which can trap a carrier whatever its α.", "Here k is in the reciprocal vectors of the cell that is given.", "The remaining notes are on the crystal's structure and ground state.", "The gap in r²SCAN is typically 20 to 30% too narrow, by our tests."], "values": {"electron_frohlich_coupling": null, "electron_polaron_binding_meV": null, "electron_polaron_mass_m_e": null, "hole_frohlich_coupling": 4.4, "hole_polaron_binding_meV": 276, "hole_polaron_mass_m_e": 5.0, "mean_longitudinal_polar_phonon_meV": 59}, "structure": {"cell": {"a": 6.251, "b": 10.829, "c": 6.247, "beta": 109.48}, "sites": [["Sr", "2a", 0, 0, 0], ["Sr", "4g", 0, 0.3349, 0], ["Sr", "4h", 0, 0.1669, 0.5], ["Ca", "2d", 0, 0.5, 0.5], ["O", "4i", 0.2581, 0, 0.744], ["O", "8j", 0.2436, 0.3383, 0.7456]], "relaxed_in": "r²SCAN", "starting_structure": "a calculated one from the Alexandria database"}, "ground_state": {"method": "r²SCAN", "program": "dft", "energy_above_hull_meV_per_atom": 17, "magnetic_order": "none"}, "notes_on_the_results": {"notes": ["ε∞ is 3.52 and ε₀ is 17.8, and 1/ε∞ − 1/ε₀, as a mean over directions, is 0.228. The longitudinal polar modes that screen most lie at about 60 meV.", "Electrons, at the zone-boundary point k = (0, 1, 0): the conductivity mass is 0.53, and α uses ⟨√m⟩² = 0.56. Summed over the polar modes, α is 2.59, and with a mean phonon of 59 meV the length √(ħ/2mω) is 10.7 Å. The polaron is bound by 158 meV, and its mass is 0.94. None of these numbers for the electrons counts as a value, since in r²SCAN another valley at a point near k = (0.5, 0.5, −0.5), or a flat stretch of the band, lies within 0.05 eV of their edge, and the model leaves that out.", "Holes, at Γ: the conductivity mass is 1.6, and α uses ⟨√m⟩² = 1.6, over 3 bands. Summed over the polar modes, α is 4.40, and with a mean phonon of 59 meV the length √(ħ/2mω) is 6.3 Å. The polaron is bound by 276 meV, and its mass is 5.0. The bands' mixing, which is left out, would make the polaron heavier. By direction and band, the masses run from about 0.37 to 4.7 or more, so one mass stands for them only roughly. Another valley at the zone-boundary point k = (0.5, 0.5, −0.5), 0.08 eV further from the gap, is left out."]}, "run_times": {"this_property": ["r²SCAN DFPT Γ-point phonons, permittivity and Born charges with their ground state (12 atoms, 60 k-points, 60-point k-mesh for the density and further k-points of its own for the field's response): 27 s on 16 vCPUs (AMD EPYC).", "r²SCAN single point with band energies, 2 runs (12 atoms, 60 k-points, bands at 105 k-points): 7 to 10 s each on 16 vCPUs (AMD EPYC).", "r²SCAN single point with band energies, 5 runs (12 atoms, 60 k-points): from 9 s (bands at 8 k-points) to 14 s (bands at 39 k-points) on 4 vCPUs (AMD EPYC), summing to 56 s.", "Together these used 15 vCPU-minutes."]}}